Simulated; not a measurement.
{"formula": "Sc3Zr2Al", "space_group": "Cmmm", "property": "a calculation that gave no result", "of": {"calculation": "magnetocrystalline anisotropy", "settings": {"functional": "r2SCAN", "self-consistent": false}}, "method": {"name": "magnetocrystalline anisotropy, for the crystal as relaxed in r²SCAN", "program": "dft"}, "caution": "The crystal's structure or ground state is in some doubt; see the notes after the results.", "structure": {"cell": {"a": 4.392, "b": 13.407, "c": 4.558}, "sites": [["Sc", "2a", 0, 0, 0], ["Sc", "4i", 0, 0.3314, 0], ["Zr", "4j", 0, 0.1641, 0.5], ["Al", "2c", 0.5, 0, 0.5]], "relaxed_in": "r²SCAN", "starting_structure": "a calculated one from the Alexandria database"}, "ground_state": {"method": "r²SCAN", "program": "dft", "energy_above_hull_meV_per_atom": 53, "magnetic_order": "ferromagnetic"}, "notes_on_the_results": {"notes": ["The anisotropy is not settled, since the spins' response to spin–orbit coupling could not be solved.", "The remaining notes are on the crystal's structure and ground state.", "DFT often gives a metal weak moments that the real one lacks, so this one's may not be real."]}, "run_times": {"this_calculation": ["r²SCAN single point with force-theorem magnetic anisotropy, stopped by an error (6 atoms, 288 k-points, spin-polarised): 22 s on 16 vCPUs (AMD EPYC)."]}}